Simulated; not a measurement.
{"material": "Pm-3m TiRu(111) on Fm-3m Ag(111)", "family": "joints between two conductors", "design": {"substrate": "Ag", "film": "TiRu", "fit": 1}, "method": "One abrupt interface between two stoichiometric slabs in vacuum, at 0 K, with the film strained to the substrate. Each crystal was relaxed beforehand in r²SCAN+rVV10 in VASP. The learned potential PET-MAD ranked its faces and endings, and with D3 chose the arrangement, and but for a ferromagnet set the film's thinning and inner displacements and each slab's far face, which DFT holds as they are. r²SCAN+rVV10 in our DFT code (PAW, 480 eV, dipole correction) relaxed up to 6 Å on each side of the interface, and the same atoms of each slab alone, for up to three pairs of endings. The values are those of the pair with the highest work of separation less what its two cuts cost in the potential.", "check_against_measurements": {"summary": "The works were compared with published values for 30 pairs. The 6 pairs of solid elements, whose values rest on estimated surface energies, were 0.27 J/m² off (root mean square), but the 24 of a metal on a carbide, nitride or boride, mostly measured as liquid drops and then raised by 28% (the median by which the solid metals' calculated surface energies exceed their liquids' measured surface tensions), were 1.3 J/m² too high on average, and their differences hardly beat predicting none (1.15 against 1.26 J/m²). The work functions of 41 faces, nearly all of elements, were 0.31 eV off, and 0.11 eV too low on average. Works between other compounds, and the distance, are unchecked. About a fifth of the library was added after this comparison: most of its magnets, ordered alloys and semimetals, every crystal of over 24 atoms, and those with Pr, Nd or a noble gas.", "properties": {"work of separation": {"bar": "missed, with an error in a change of 1.18 J/m², against a bar of 0.45 and 1.44 for predicting no change", "least_change_taken_as_resolved": "1.45 J/m²"}, "contact potential": {"bar": "missed, with an error in a change of 0.41 eV, against a bar of 0.30 and 0.82 for predicting no change", "least_change_taken_as_resolved": "0.45 eV"}}}, "warnings": ["Nothing tests whether the two crystals would react, or whether this interface could be grown. Other faces, endings or oxygen contents can give very different values."], "caution": "Some of these results are doubtful; see the notes after them.", "substrate": {"formula": "Ag", "space_group": "Fm-3m", "lattice_lengths_A": [4.083, 4.083, 4.083], "face": "(111)", "cells_in_the_ending": 1, "outer_planes_before_relaxing": "Ag, Ag at 2.4 Å", "bare_work_function_eV": 4.46}, "film": {"formula": "TiRu", "space_group": "Pm-3m", "lattice_lengths_A": [3.064, 3.064, 3.064], "face": "(111)", "cells_in_the_ending": 1, "outer_planes_before_relaxing": "Ru, Ti at 0.9 Å, Ru at 1.8 Å, Ti at 2.7 Å", "bare_work_function_eV": 4.24}, "fit": "4 cells of TiRu(111) on 9 of Ag(111), with [1-10] along [10-1], in 65.0 Å² and 101 atoms; the film is strained by −0.1% and −0.1% in the plane and +0.2% along its normal", "values": {"work_of_separation_J_per_m2": 2.85, "shortest_distance_across_A": 2.57, "contact_potential_eV": -0.22}, "standard_errors": {}, "definitions": {"work_of_separation_J_per_m2": "The energy to part the interface into two relaxed slabs, with the film still strained.", "shortest_distance_across_A": "The shortest distance between an atom of the substrate and one of the film.", "contact_potential_eV": "The film's work function less the substrate's, on the bare faces that join."}, "search": ["the learned potential PET-MAD, with D3's dispersion, relaxed 32 placings of 2 pairs of endings, and has a work of separation of 2.96 J/m² for this one", "TiRu ends, before relaxing and in one cell of its face, in Ru, Ti at 0.9 Å, Ru at 1.8 Å, Ti at 2.7 Å"], "other_endings": ["in the same DFT with TiRu ending in Ti, Ru at 0.9 Å, Ti at 1.8 Å, Ru at 2.7 Å, which ranks 0.53 J/m² behind: contact potential −0.97 eV and work of separation 2.30 J/m²"], "bonding": "shortest distance across 2.57 Å (Ru–Ag, the film's atom first); contacts within 1.17 times their covalent radii and 0.7 Å of both atoms' shortest: Ru–Ag 24.6 per nm² at 2.57–3.25 Å, Ti–Ag 10.8 per nm² at 2.78–3.34 Å", "structure": {"cell_A": [[8.661, 0.0, 0.0], [-4.33, 7.5, 0.0], [0.0, 0.0, 35.84]], "symbols": "Ag Ag Ag Ag Ag Ag Ag Ag Ag Ag Ag Ag Ag Ag Ag Ag Ag Ag Ag Ag Ag Ag Ag Ag Ag Ag Ag Ag Ag Ag Ag Ag Ag Ag Ag Ag Ag Ag Ag Ag Ag Ag Ag Ag Ag Ti Ru Ti Ru Ti Ru Ti Ru Ti Ru Ti Ru Ti Ru Ti Ru Ti Ru Ti Ru Ti Ru Ti Ru Ti Ru Ti Ru Ti Ru Ti Ru Ti Ru Ti Ru Ti Ru Ti Ru Ti Ru Ti Ru Ti Ru Ti Ru Ti Ru Ti Ru Ti Ru Ti Ru", "substrate_atoms": 45, "positions_from_the_learned_potential_A": [[0.0, 1.67, 6.55], [4.33, 7.5, 8.91], [1.44, 0.83, 11.26], [-0.03, 1.65, 13.63], [4.29, 7.47, 16.1], [-1.44, 4.17, 6.55], [7.22, 2.5, 8.91], [0.0, 3.33, 11.26], [-1.42, 4.17, 13.71], [7.15, 2.47, 16.08], [-2.89, 6.67, 6.55], [5.77, 5.0, 8.91], [-1.44, 5.83, 11.26], [-2.87, 6.68, 13.72], [5.73, 4.96, 16.01], [2.89, 1.67, 6.55], [-1.44, 7.5, 8.91], [4.33, 0.83, 11.26], [2.87, 1.61, 13.54], [2.9, 0.17, 16.35], [1.44, 4.17, 6.55], [1.44, 2.5, 8.91], [2.89, 3.33, 11.26], [1.39, 4.18, 13.56], [1.49, 2.51, 15.79], [0.0, 6.67, 6.55], [0.0, 5.0, 8.91], [1.44, 5.83, 11.26], [-0.03, 6.65, 13.8], [0.19, 4.84, 16.6], [5.78, 1.67, 6.55], [1.44, 7.5, 8.91], [7.22, 0.83, 11.26], [5.79, 1.63, 13.6], [5.75, 0.0, 16.12], [4.33, 4.17, 6.55], [4.33, 2.5, 8.91], [5.77, 3.33, 11.26], [4.37, 4.21, 13.5], [4.29, 2.56, 15.7], [2.89, 6.67, 6.55], [2.89, 5.0, 8.91], [4.33, 5.83, 11.26], [2.87, 6.7, 13.62], [2.9, 4.95, 15.75], [-1.75, 3.28, 29.29], [4.74, 2.02, 28.43], [4.74, 4.53, 27.74], [-1.75, 3.28, 26.78], [4.74, 2.03, 25.93], [4.74, 4.53, 25.02], [-1.75, 3.28, 24.13], [4.74, 2.03, 23.25], [4.74, 4.52, 22.33], [-1.75, 3.28, 21.5], [4.73, 2.03, 20.56], [4.72, 4.51, 19.77], [-1.75, 3.28, 18.79], [4.82, 1.95, 18.15], [2.58, 3.28, 29.29], [0.41, 2.02, 28.43], [0.41, 4.53, 27.74], [2.58, 3.28, 26.78], [0.41, 2.03, 25.93], [0.41, 4.53, 25.02], [2.58, 3.28, 24.13], [0.41, 2.03, 23.25], [0.42, 4.53, 22.34], [2.58, 3.28, 21.49], [0.43, 2.04, 20.56], [0.43, 4.52, 19.76], [2.58, 3.28, 18.65], [0.38, 2.01, 18.15], [-3.92, 7.03, 29.29], [2.58, 5.78, 28.43], [6.91, 0.78, 27.74], [-3.92, 7.03, 26.78], [2.58, 5.78, 25.93], [6.91, 0.78, 25.02], [-3.92, 7.03, 24.13], [2.58, 5.78, 23.25], [6.91, 0.78, 22.33], [-3.91, 7.02, 21.5], [2.58, 5.76, 20.56], [6.92, 0.78, 19.81], [-3.91, 7.03, 18.82], [2.58, 5.86, 18.17], [0.41, 7.03, 29.29], [-1.75, 5.78, 28.43], [2.58, 0.78, 27.74], [0.41, 7.03, 26.78], [-1.75, 5.78, 25.93], [2.58, 0.78, 25.02], [0.41, 7.03, 24.13], [-1.75, 5.78, 23.25], [2.58, 0.78, 22.34], [0.41, 7.02, 21.5], [-1.75, 5.77, 20.6], [2.58, 0.8, 19.77], [0.41, 7.02, 18.79], [-1.78, 5.78, 18.26]], "relaxed_positions_A": [[0.0, 1.67, 6.55], [4.33, 7.5, 8.91], [1.44, 0.83, 11.26], [0.0, 1.64, 13.62], [4.36, 7.43, 16.13], [-1.44, 4.17, 6.55], [7.22, 2.5, 8.91], [0.0, 3.33, 11.26], [-1.4, 4.16, 13.66], [7.21, 2.46, 16.04], [-2.89, 6.67, 6.55], [5.77, 5.0, 8.91], [-1.44, 5.83, 11.26], [-2.86, 6.66, 13.68], [5.79, 4.91, 15.95], [2.89, 1.67, 6.55], [-1.44, 7.5, 8.91], [4.33, 0.83, 11.26], [2.89, 1.61, 13.52], [2.98, 0.08, 16.21], [1.44, 4.17, 6.55], [1.44, 2.5, 8.91], [2.89, 3.33, 11.26], [1.42, 4.17, 13.56], [1.55, 2.47, 15.81], [0.0, 6.67, 6.55], [0.0, 5.0, 8.91], [1.44, 5.83, 11.26], [0.0, 6.63, 13.74], [0.21, 4.83, 16.57], [5.78, 1.67, 6.55], [1.44, 7.5, 8.91], [7.22, 0.83, 11.26], [5.82, 1.62, 13.56], [5.81, -0.02, 16.1], [4.33, 4.17, 6.55], [4.33, 2.5, 8.91], [5.77, 3.33, 11.26], [4.38, 4.19, 13.48], [4.34, 2.52, 15.67], [2.89, 6.67, 6.55], [2.89, 5.0, 8.91], [4.33, 5.83, 11.26], [2.9, 6.68, 13.61], [2.97, 4.91, 15.76], [-1.76, 3.29, 29.28], [4.73, 2.04, 28.42], [4.73, 4.54, 27.73], [-1.76, 3.29, 26.77], [4.73, 2.04, 25.92], [4.73, 4.54, 25.01], [-1.76, 3.29, 24.12], [4.73, 2.04, 23.24], [4.73, 4.53, 22.33], [-1.76, 3.29, 21.49], [4.72, 2.04, 20.55], [4.71, 4.53, 19.77], [-1.76, 3.3, 18.79], [4.81, 1.96, 18.14], [2.57, 3.29, 29.28], [0.4, 2.04, 28.42], [0.4, 4.54, 27.73], [2.57, 3.29, 26.77], [0.4, 2.04, 25.92], [0.4, 4.54, 25.01], [2.57, 3.29, 24.12], [0.4, 2.04, 23.24], [0.41, 4.54, 22.34], [2.56, 3.29, 21.48], [0.41, 2.06, 20.56], [0.4, 4.54, 19.75], [2.55, 3.3, 18.67], [0.36, 2.01, 18.14], [-3.93, 7.04, 29.28], [2.57, 5.79, 28.42], [6.9, 0.79, 27.73], [-3.93, 7.04, 26.77], [2.57, 5.79, 25.92], [6.9, 0.79, 25.01], [-3.93, 7.04, 24.12], [2.57, 5.79, 23.24], [6.9, 0.79, 22.33], [-3.93, 7.04, 21.5], [2.56, 5.78, 20.56], [6.89, 0.79, 19.81], [-3.93, 7.04, 18.86], [2.57, 5.87, 18.15], [0.4, 7.04, 29.28], [-1.76, 5.79, 28.42], [2.57, 0.79, 27.73], [0.4, 7.04, 26.77], [-1.76, 5.79, 25.92], [2.57, 0.79, 25.01], [0.4, 7.04, 24.12], [-1.76, 5.79, 23.24], [2.57, 0.8, 22.33], [0.4, 7.04, 21.49], [-1.76, 5.79, 20.59], [2.56, 0.81, 19.77], [0.38, 7.03, 18.78], [-1.81, 5.81, 18.21]], "largest_force_eV_per_A": 0.029}, "notes_on_the_results": {"known_limit": "Where a line on other endings gives only their values, their warnings weren't printed. Such an ending may have a field, charge in its bands, next to no gap or rearranged atoms, as about half of those in a test of junctions did. "}, "run_times": ["structure search with the learned potential PET-MAD and D3 (101 atoms): 91 s on 16 vCPUs (Intel Xeon).", "r²SCAN+rVV10 relaxation of a slab in our DFT code, 5 runs (45 to 101 atoms): 24 to 261 s each on 16 vCPUs (AMD EPYC, Intel Xeon).", "r²SCAN+rVV10 single point of a slab in our DFT code, 5 runs (45 to 101 atoms): 25 to 202 s each on 16 vCPUs (AMD EPYC, Intel Xeon)."]}